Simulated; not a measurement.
{"formula": "KTaO3", "space_group": "Pm-3m", "property": "the elastic constants, and the bulk, shear and Young's moduli", "method": {"name": "small strains, starting from the crystal as relaxed in r²SCAN", "program": "VASP 6.6.1", "run_in": "r²SCAN", "as_run": ["VASP strained the relaxed crystal, in r²SCAN."], "in_general": "The cell is strained slightly along each independent direction, its atoms are relaxed, and the elastic constants are read from the stresses, in the ground state's own method and magnetic order. The moduli are Hill's means for a dense polycrystal at 0 K. They say how a perfect crystal gives at first, and nothing of when it yields or breaks. Our DFT code, VASP or ABINIT gives the forces and stresses, and our own scripts fit the constants to them. Outside our DFT code they also relax the atoms, and they correct VASP's stress for its cutoff."}, "notes": ["VASP strained the relaxed crystal, in r²SCAN."], "values": {"bulk_modulus_in_GPa": 211, "shear_modulus_in_GPa": 136, "Young's_modulus_in_GPa": 336}, "structure": {"cell": {"a": 3.99}, "sites": [["K", "1a", 0, 0, 0], ["Ta", "1b", 0.5, 0.5, 0.5], ["O", "3c", 0, 0.5, 0.5]], "relaxed_in": "r²SCAN", "starting_structure": "a measured one from the Crystallography Open Database"}, "notes_on_the_results": {"notes": ["Elastic constants in GPa (atoms relaxed under strains of about 1%): C₁₁ = 468, C₁₂ = 83.0, C₄₄ = 108.", "A polycrystal, by Hill's mean: bulk modulus 211 GPa, shear modulus 136 GPa, Young's modulus 336 GPa, Poisson's ratio 0.24."]}, "run_times": {"this_calculation": ["The learned potential PET-OMat, finite-difference Hessian to precondition DFT's relaxation, 2 runs (5 atoms): 1 s each on 4 vCPUs (AMD EPYC).", "VASP, r²SCAN relaxation in a fixed cell for the elastic constants, 2 runs (5 atoms, 250 k-points, 1 step): 40 to 50 s each on 4 vCPUs (Intel Xeon).", "Together these used 6.1 vCPU-minutes."]}}